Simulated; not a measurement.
{"formula": "CeFe4P12", "space_group": "Im-3", "property": "an insulator's quasiparticle gap, as photoemission measures it", "method": {"name": "G₀W₀, starting from the crystal as relaxed in r²SCAN", "program": "dft", "settings": {"start": "PBE"}, "as_run": ["G₀W₀ from PBE, by the DFT code, on the structure that r²SCAN relaxed in the DFT code, with the screening's full dependence on frequency and without spin–orbit coupling or phonons."], "by_quantity": ["band gap, least direct gap: G₀W₀ from PBE"], "in_general": "One step of many-body perturbation theory corrects a starting functional's band edges for screened exchange and correlation. Excitons, phonons and spin–orbit coupling, which usually lower absorption edges, are left out. Started from r²SCAN it averaged 0.1 eV above 24 simple solids' measured gaps, and started from HSE06 0.3, scattering by 0.2. Those tests extrapolated the basis, where this calculation takes the DFT code's correction for it, and their errors needn't hold where compact d or f levels form a band edge. The DFT code calculates the quasiparticle levels. Our own scripts extrapolate them in k-points, apply the DFT code's correction for the incomplete basis, interpolate the corrections onto the crystal's denser bands, and for heavy atoms may estimate spin–orbit coupling from its effect in r²SCAN.", "caveats": ["One step of GW depends on its start. From PBE it usually leaves gaps too narrow, most with shallow filled d levels, or where it more than doubles PBE's gap."]}, "notes": ["G₀W₀ from PBE, by the DFT code, on the structure that r²SCAN relaxed in the DFT code, with the screening's full dependence on frequency and without spin–orbit coupling or phonons."], "caution": "Some of these results are doubtful; see the notes after them.", "values": {"band_gap_by_G₀W₀_from_PBE_in_eV": 0.66, "least_direct_gap_by_G₀W₀_from_PBE_in_eV": 0.66, "excess_of_the_least_direct_gap_over_the_band_gap_by_G₀W₀_from_PBE_in_eV": 0}, "structure": {"cell": {"a": 7.761}, "sites": [["Ce", "2a", 0, 0, 0], ["Fe", "8c", 0.25, 0.25, 0.25], ["P", "24g", 0, 0.151, 0.3513]], "relaxed_in": "r²SCAN", "starting_structure": "a calculated one from the Materials Project"}, "notes_on_the_results": {"notes": ["Band gap by G₀W₀: 0.66 eV, direct, at Γ. Other k-points, in another valley or along a flat band, lie so near an edge in energy that whether the gap is direct is too close to tell. Taken at face value, the conduction band is 0.01 eV higher at N than at Γ. In r²SCAN the conduction-band bottom is at a point near k = (0.46, 0, 0.32), where G₀W₀'s band is too near its own bottom to tell which is lower. Here k is in the reciprocal axes of the conventional cell.", "In PBE, G₀W₀'s two edge states lie 0.85 eV apart. With bare exact exchange in place of PBE's exchange and correlation they would lie 1.2 eV apart, so screening takes back 0.6 eV. The quasiparticles' weights Z are 0.62 at the top and 0.72 at the bottom. G₀W₀ changes the order of the bands at the bottom's k-point: in PBE another state there starts 0.34 eV lower, but G₀W₀ lifts it further.", "Convergence: 64 k-points, with the screening and the empty bands cut off at 100 eV, give an unconverged 0.41 eV between the final edge states. Extrapolating the mesh, from 32 and 64 points, changes that by 0.00 eV. The DFT code's own correction for the incomplete basis, taken from two further runs on that finer mesh, one without it and one with it and with the program's own choice of bands and screening cutoff, changes those states' separation by +0.25 eV. The numerical error is about ±0.25 eV, mostly from the basis. That error's share from the basis isn't measured for this crystal, but is taken as 40% of the correction, and at least 0.25 eV.", "The compact d and f levels of Ce and Fe converge very slowly with the basis in GW, so where they form a band edge, the gap rests on the DFT code's correction for that basis, and may be off by a few tenths of an eV. If the gap lies between d levels of Fe, it is among the least sure in GW, and two starts can differ by over 0.5 eV. An empty f level of Ce may form the conduction bottom. Spin–orbit coupling narrows r²SCAN's gap by 0.06 eV."], "on_the_method": {"caveats": ["The compact d and f levels of Ce and Fe converge very slowly with the basis in GW, so where they form a band edge, the gap rests on the DFT code's correction for that basis, and may be off by a few tenths of an eV.", "An empty f level of Ce may form the conduction bottom.", "The numerical error is about ±0.25 eV, mostly from the basis. That error's share from the basis isn't measured for this crystal, but is taken as 40% of the correction, and at least 0.25 eV."], "uncertainty_of_the_calculation": {"band gap": "0.25 eV"}}}, "run_times": {"this_calculation": ["G₀W₀@PBE quasiparticle energies with their ground state (17 atoms, 32 k-points, 599 bands, 100 eV screening cutoff): 16 min on 4 vCPUs (Intel Xeon).", "G₀W₀@PBE quasiparticle energies with their ground state (17 atoms, 4×4×4 k-mesh, 599 bands, 100 eV screening cutoff): 4.4 min on 16 vCPUs (AMD EPYC).", "G₀W₀@PBE quasiparticle energies without the basis correction, with their ground state (17 atoms, 4×4×4 k-mesh, 599 bands, 100 eV screening cutoff): 34 s on 16 vCPUs (Intel Xeon).", "G₀W₀@PBE quasiparticle energies with the basis correction, with their ground state (17 atoms, 4×4×4 k-mesh, 402 bands, 100 eV screening cutoff): 35 s on 16 vCPUs (Intel Xeon).", "r²SCAN+SOC single point with band energies (17 atoms, 4×4×4 k-mesh, with a search for the band edges over many further k-points): 1.7 min on 16 vCPUs (AMD EPYC).", "r²SCAN single point with band energies (17 atoms, 5×5×5 k-mesh, bands at 2 k-points): 23 s on 4 vCPUs (Intel Xeon).", "Together these used 3.0 vCPU-hours."]}}